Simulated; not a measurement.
{"formula": "ZnAu2O4", "space_group": "I4_1/a", "property": "refractive index and optical absorption", "method": {"name": "r²SCAN by independent particles, moved to HSE06's gap, without excitons, local fields, phonons or spin–orbit coupling", "program": "dft", "known_error": "In our tests on 54 crystals with direct gaps over 1.2 eV, it missed the refractive index measured below the gap by 3% on average, while Abbe numbers were about a quarter too high, and absorption near the edge was often only half the measured."}, "notes": ["If p, d or f levels of Au form a band edge, spin–orbit coupling mixes them, which can brighten a weak or forbidden transition, though not one that parity forbids, and can shrink the spread between polarisations.", "If this gap lies between the filled and the empty d levels of Au, excitations within that shell can absorb light far below it.", "The onsets share the error of HSE06's gap. In our one test on a compound with trivalent Cu, Ag or Au, the mixed-valent AgO, HSE06's gap was a few tenths of an eV narrower than the measured one, though it often overstates other metals' gaps between d levels.", "Coordinates of k are in the reciprocal axes of the conventional cell.", "The remaining notes are on the crystal's structure and ground state.", "The gap of an oxide of Zn, Cd, In or tetravalent Sn in r²SCAN is often half the real one."], "structure": {"origin_choice": 2, "cell": {"a": 5.663, "c": 10.441}, "sites": [["Au", "8c", 0, 0, 0], ["Zn", "4b", 0, 0.25, 0.625], ["O", "16f", 0.1947, 0.0571, 0.8411]], "relaxed_in": "r²SCAN", "starting_structure": "a guess, made by putting other elements into a structure that a learned potential had relaxed, and scaling its cell"}, "values": {"refractive_index_at_long_wavelengths": 2.64, "electronic_permittivity": 6.95, "refractive_index_at_589_nm": 2.82, "refractive_index_at_589_nm_by_polarisation": {"across c": 2.77, "along c": 2.91}, "birefringence_at_long_wavelengths": 0.128, "birefringence_at_589_nm": 0.135, "abbe_number": 11, "onset_of_direct_absorption_at_1_per_μm_eV": 3.02, "onset_above_band_gap_eV": 0.2, "onset_of_direct_absorption_at_10_per_μm_eV": 3.13, "direct_absorption_at_589_nm_per_μm": 0, "efficiency_of_an_ideal_solar_cell_0.5_μm_thick_by_direct_absorption_percent": 4.7}, "ground_state": {"method": "r²SCAN", "program": "dft", "energy_above_hull_meV_per_atom": 49, "magnetic_order": "none"}, "notes_on_the_results": {"notes": ["Every transition is moved up by 1.12 eV, which makes the least direct gap 2.82 eV, as in HSE06. That is also its band gap.", "The transition across r²SCAN's least direct gap, at the zone-boundary point k = (0.5, 0, 0.5), is forbidden or nearly so: its Kane energy 2|p|²/m is under 0.01 eV. The first transition at that point whose mean Kane energy is 1 eV or more lies 1.39 eV higher.", "Some polarisation reaches 1 per μm at 2.98 eV, and at 3.14 eV all of them do, a spread of 0.16 eV. By axis, it is first reached at 2.98 eV across c and 3.14 eV along c.", "Up to 10 eV, the mean ε₂, smoothed, has a peak of 11 at 4.9 eV.", "Sunlight (AM1.5G) offers 2.9 mA/cm² above the band gap of 2.82 eV, of which a film 500 nm thick on a mirror, with no reflection at its front, absorbs 2.0. With only the radiative loss of a perfect absorber with that gap, a film's efficiency would be 4.7%.", "Spin–orbit coupling, which is left out, narrows the band gap by 0.08 eV, but hardly changes the least direct one.", "In hindsight, the test on AgO probably shows no error of HSE06's.", "The remaining notes are on the crystal's structure and ground state.", "The crystal lies 49 meV per atom above another structure of this formula, one from our own calculations in space group C2/m."]}, "run_times": {"this_property": ["HSE06 single point with band energies (14 atoms, 4×4×4 k-mesh, bands at 1 k-point): 34 s on 16 vCPUs (AMD EPYC).", "r²SCAN single point with independent-particle optics, 2 runs (14 atoms, 5×5×5 k-mesh): 13 s (1 k-point for the optics, 20 empty bands) and 2.3 min (39 empty bands) on 4 vCPUs (AMD EPYC).", "Together these used 19 vCPU-minutes."]}}